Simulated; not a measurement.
{"formula": "BaAg3Sn2", "space_group": "C2/m", "property": "plasma frequency and Fermi velocity", "method": {"name": "r²SCAN", "program": "The DFT code and BoltzTraP2 26.3.1", "known_error": "In our tests on 28 metals, its plasma frequencies missed the measured ones by 13% in the median and were mostly too high, most of all in the magnets Fe and FeSn, at 1.7 and 2.6 times the measured."}, "notes": ["BoltzTraP2 interpolated the bands from 1334 irreducible k-points. The sums over the Fermi surface are at 300 K, without spin–orbit coupling. The plasma frequency is Drude's, unscreened. All electrons are taken to have one mean free path λ, which isn't calculated. Correlations that make electrons heavier are left out."], "structure": {"cell": {"a": 17.894, "b": 4.727, "c": 8.124, "beta": 115.11}, "sites": [["Ba", "4i", 0.1508, 0, 0.0793], ["Ag", "4i", 0.0257, 0, 0.3623], ["Ag", "4i", 0.3079, 0, 0.5404], ["Ag", "4i", 0.4109, 0, 0.3497], ["Sn", "4i", 0.1836, 0, 0.665], ["Sn", "4i", 0.4761, 0, 0.8074]], "relaxed_in": "r²SCAN", "starting_structure": "a calculated one from the Alexandria database"}, "values": {"plasma_frequency_eV": 3.6, "rms_fermi_velocity_1e5_m_per_s": 5.02, "resistivity_times_mean_free_path_1e-16_ohm_m2": 20.8, "lowest_plasma_frequency_eV": 2.45, "highest_plasma_frequency_eV": 4.87, "resistivity_times_mean_free_path_along_best_axis_1e-16_ohm_m2": 12.2, "resistivity_times_mean_free_path_along_worst_axis_1e-16_ohm_m2": 41.7}, "ground_state": {"method": "r²SCAN", "program": "dft", "energy_above_hull_meV_per_atom": 62, "magnetic_order": "none"}, "notes_on_the_results": {"notes": ["The plasma frequency is 4.87 eV along b, 3.03 along a and 2.45 normal to the ab plane, with a root mean square of 3.60. On their own k-mesh, these sums have 0.51 states per eV and atom at the Fermi level.", "The resistivity times λ is 12.2 × 10⁻¹⁶ Ω m² along b, 25.9 along a and 41.7 normal to the ab plane, with a harmonic mean of 20.8."]}, "run_times": {"this_property": ["r²SCAN single point with band energies, 8 runs (12 atoms, 160 k-points): from 22 s to 53 s (both of those: bands at 667 k-points) on 16 vCPUs, summing to 4.7 min.", "BoltzTraP2, band interpolation and Boltzmann transport, 4 runs (12 atoms, 7 bands): from 3 s (72 irreducible k-points) to 11 s (1,334 irreducible k-points) on 4 vCPUs (AMD EPYC), summing to 23 s.", "Together these used 76 vCPU-minutes."]}}